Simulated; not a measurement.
{"formula": "Ag2Ta4O11", "space_group": "R-3c", "property": "infrared spectrum", "method": {"name": "r²SCAN, from the harmonic vibrations at Γ and the Born charges", "program": "dft", "known_error": "In our tests of r²SCAN on 200 measured infrared and Raman lines of 41 crystals, half of the frequencies were within 1.6% and nine in ten within 7%, soft ones worst, but no intensity was compared with a measurement."}, "notes": ["By symmetry, the optical modes are 7A1g + 16Eg, seen in Raman spectra alone; 9A2u + 17Eu, seen in infrared spectra alone; and 8A1u + 9A2g, seen in neither.", "Only a few kinds of bond are examined in naming a mode's motion, so it may also stretch others.", "The lines are at their harmonic, transverse frequencies. Stability away from Γ wasn't calculated. Intensities are areas, averaged over directions and for a mole of the formula as it's written. A relative one has the largest as 100, and is null where symmetry forbids the line. Brackets give the direction of the field that is absorbed. Only the main shares of the kinetic energy are given.", "The values leave out spin–orbit coupling.", "The remaining notes are on the crystal's structure and ground state.", "r²SCAN puts Cu's and Ag's filled d levels too high, so such a compound's gap is typically 0.8 to 1.5 eV too narrow, and can close."], "caution": "Some of these results are doubtful; see the notes after them.", "values": {"infrared_active_lines": 26, "strongest_line_cm-1": 304, "its_intensity_km_per_mol": 4047, "total_intensity_km_per_mol": 27699, "highest_polar_longitudinal_frequency_cm-1": 890, "lines": [{"frequency_cm-1": 45, "symmetry": "Eu (⊥ c)", "relative_intensity": 5, "raman_active": false, "kinetic_energy": "Ag 57%, Ta 41%"}, {"frequency_cm-1": 50, "symmetry": "Eg", "relative_intensity": null, "raman_active": true, "kinetic_energy": "Ta 75%"}, {"frequency_cm-1": 55, "symmetry": "Eu (⊥ c)", "relative_intensity": 4, "raman_active": false, "kinetic_energy": "Ag 67%, Ta 30%"}, {"frequency_cm-1": 56, "symmetry": "A2g", "relative_intensity": null, "raman_active": false, "kinetic_energy": "Ag 98%"}, {"frequency_cm-1": 57, "symmetry": "A1g", "relative_intensity": null, "raman_active": true, "kinetic_energy": "Ag 99%"}, {"frequency_cm-1": 63, "symmetry": "A1u", "relative_intensity": null, "raman_active": false, "kinetic_energy": "Ag 95%"}, {"frequency_cm-1": 64, "symmetry": "Eg", "relative_intensity": null, "raman_active": true, "kinetic_energy": "Ag 85%"}, {"frequency_cm-1": 64, "symmetry": "A2u (∥ c)", "relative_intensity": 0, "raman_active": false, "kinetic_energy": "Ag 77%, Ta 20%"}, {"frequency_cm-1": 69, "symmetry": "Eu (⊥ c)", "relative_intensity": 2, "raman_active": false, "kinetic_energy": "Ta 54%, Ag 45%"}, {"frequency_cm-1": 72, "symmetry": "Eg", "relative_intensity": null, "raman_active": true, "kinetic_energy": "Ag 96%"}, {"frequency_cm-1": 108, "symmetry": "A2u (∥ c)", "relative_intensity": 99, "raman_active": false, "kinetic_energy": "Ta 50%, O 49%"}, {"frequency_cm-1": 132, "symmetry": "A2g", "relative_intensity": null, "raman_active": false, "kinetic_energy": "Ta 74%, O 25%"}, {"frequency_cm-1": 134, "symmetry": "Eu (⊥ c)", "relative_intensity": 32, "raman_active": false, "kinetic_energy": "Ta 68%, O 25%"}, {"frequency_cm-1": 140, "symmetry": "Eu (⊥ c)", "relative_intensity": 35, "raman_active": false, "kinetic_energy": "Ta 62%, O 34%"}, {"frequency_cm-1": 140, "symmetry": "Eg", "relative_intensity": null, "raman_active": true, "kinetic_energy": "Ta 66%, O 28%"}, {"frequency_cm-1": 151, "symmetry": "A1u", "relative_intensity": null, "raman_active": false, "kinetic_energy": "Ta 91%"}, {"frequency_cm-1": 159, "symmetry": "A1g", "relative_intensity": null, "raman_active": true, "kinetic_energy": "Ta 93%"}, {"frequency_cm-1": 161, "symmetry": "A2g", "relative_intensity": null, "raman_active": false, "kinetic_energy": "O 95%"}, {"frequency_cm-1": 176, "symmetry": "Eg", "relative_intensity": null, "raman_active": true, "kinetic_energy": "Ta 70%, O 30%"}, {"frequency_cm-1": 178, "symmetry": "Eu (⊥ c)", "relative_intensity": 0, "raman_active": false, "kinetic_energy": "Ta 51%, O 49%"}, {"frequency_cm-1": 183, "symmetry": "A1g", "relative_intensity": null, "raman_active": true, "kinetic_energy": "O 99%"}, {"frequency_cm-1": 189, "symmetry": "Eu (⊥ c)", "relative_intensity": 12, "raman_active": false, "kinetic_energy": "O 76%, Ta 23%"}, {"frequency_cm-1": 194, "symmetry": "A1u", "relative_intensity": null, "raman_active": false, "kinetic_energy": "Ta 87%"}, {"frequency_cm-1": 197, "symmetry": "A2u (∥ c)", "relative_intensity": 2, "raman_active": false, "kinetic_energy": "O 90%"}, {"frequency_cm-1": 218, "symmetry": "Eg", "relative_intensity": null, "raman_active": true, "kinetic_energy": "O 88%"}, {"frequency_cm-1": 235, "symmetry": "Eu (⊥ c)", "relative_intensity": 62, "raman_active": false, "kinetic_energy": "O 80%, Ta 19%"}, {"frequency_cm-1": 239, "symmetry": "A1u", "relative_intensity": null, "raman_active": false, "kinetic_energy": "O 94%"}, {"frequency_cm-1": 240, "symmetry": "A2g", "relative_intensity": null, "raman_active": false, "kinetic_energy": "Ta 88%"}, {"frequency_cm-1": 252, "symmetry": "A2u (∥ c)", "relative_intensity": 6, "raman_active": false, "kinetic_energy": "Ta 83%, O 17%"}, {"frequency_cm-1": 255, "symmetry": "Eg", "relative_intensity": null, "raman_active": true, "kinetic_energy": "O 80%, Ta 20%"}, {"frequency_cm-1": 289, "symmetry": "A1u", "relative_intensity": null, "raman_active": false, "kinetic_energy": "O 96%"}, {"frequency_cm-1": 298, "symmetry": "Eg", "relative_intensity": null, "raman_active": true, "kinetic_energy": "O 97%"}, {"frequency_cm-1": 304, "symmetry": "A2u (∥ c)", "relative_intensity": 100, "raman_active": false, "kinetic_energy": "Ta 57%, O 42%"}, {"frequency_cm-1": 308, "symmetry": "Eu (⊥ c)", "relative_intensity": 43, "raman_active": false, "kinetic_energy": "O 72%, Ta 28%"}, {"frequency_cm-1": 312, "symmetry": "Eg", "relative_intensity": null, "raman_active": true, "kinetic_energy": "O 74%, Ta 26%"}, {"frequency_cm-1": 316, "symmetry": "Eu (⊥ c)", "relative_intensity": 8, "raman_active": false, "kinetic_energy": "O 88%"}, {"frequency_cm-1": 322, "symmetry": "A1g", "relative_intensity": null, "raman_active": true, "kinetic_energy": "O 99%"}, {"frequency_cm-1": 332, "symmetry": "A2g", "relative_intensity": null, "raman_active": false, "kinetic_energy": "O 92%"}, {"frequency_cm-1": 349, "symmetry": "Eu (⊥ c)", "relative_intensity": 28, "raman_active": false, "kinetic_energy": "O 77%, Ta 22%"}, {"frequency_cm-1": 353, "symmetry": "A2u (∥ c)", "relative_intensity": 4, "raman_active": false, "kinetic_energy": "O 94%"}, {"frequency_cm-1": 356, "symmetry": "Eu (⊥ c)", "relative_intensity": 10, "raman_active": false, "kinetic_energy": "O 82%, Ta 18%"}, {"frequency_cm-1": 376, "symmetry": "A2u (∥ c)", "relative_intensity": 11, "raman_active": false, "kinetic_energy": "O 95%"}, {"frequency_cm-1": 389, "symmetry": "Eg", "relative_intensity": null, "raman_active": true, "kinetic_energy": "O 95%"}, {"frequency_cm-1": 404, "symmetry": "A2g", "relative_intensity": null, "raman_active": false, "kinetic_energy": "O 92%"}, {"frequency_cm-1": 410, "symmetry": "Eg", "relative_intensity": null, "raman_active": true, "kinetic_energy": "O 99%"}, {"frequency_cm-1": 449, "symmetry": "A1u", "relative_intensity": null, "raman_active": false, "kinetic_energy": "O 98%"}, {"frequency_cm-1": 463, "symmetry": "A1g", "relative_intensity": null, "raman_active": true, "kinetic_energy": "O 96%"}, {"frequency_cm-1": 470, "symmetry": "A1u", "relative_intensity": null, "raman_active": false, "kinetic_energy": "O 97%"}, {"frequency_cm-1": 494, "symmetry": "Eu (⊥ c)", "relative_intensity": 62, "raman_active": false, "kinetic_energy": "O 98%", "motion": "stretches Ta–O"}, {"frequency_cm-1": 496, "symmetry": "Eg", "relative_intensity": null, "raman_active": true, "kinetic_energy": "O 98%", "motion": "stretches Ta–O"}, {"frequency_cm-1": 498, "symmetry": "A2u (∥ c)", "relative_intensity": 59, "raman_active": false, "kinetic_energy": "O 95%", "motion": "stretches Ta–O"}, {"frequency_cm-1": 498, "symmetry": "A2g", "relative_intensity": null, "raman_active": false, "kinetic_energy": "O 88%"}, {"frequency_cm-1": 505, "symmetry": "A1g", "relative_intensity": null, "raman_active": true, "kinetic_energy": "O 100%"}, {"frequency_cm-1": 519, "symmetry": "Eu (⊥ c)", "relative_intensity": 62, "raman_active": false, "kinetic_energy": "O 98%", "motion": "stretches Ta–O"}, {"frequency_cm-1": 550, "symmetry": "Eg", "relative_intensity": null, "raman_active": true, "kinetic_energy": "O 100%", "motion": "stretches Ta–O"}, {"frequency_cm-1": 624, "symmetry": "Eu (⊥ c)", "relative_intensity": 25, "raman_active": false, "kinetic_energy": "O 99%", "motion": "stretches Ta–O"}, {"frequency_cm-1": 628, "symmetry": "A2u (∥ c)", "relative_intensity": 0, "raman_active": false, "kinetic_energy": "O 100%", "motion": "stretches Ta–O"}, {"frequency_cm-1": 628, "symmetry": "A2g", "relative_intensity": null, "raman_active": false, "kinetic_energy": "O 100%", "motion": "stretches Ta–O"}, {"frequency_cm-1": 640, "symmetry": "Eg", "relative_intensity": null, "raman_active": true, "kinetic_energy": "O 99%", "motion": "stretches Ta–O"}, {"frequency_cm-1": 683, "symmetry": "Eu (⊥ c)", "relative_intensity": 4, "raman_active": false, "kinetic_energy": "O 99%", "motion": "stretches Ta–O"}, {"frequency_cm-1": 689, "symmetry": "Eg", "relative_intensity": null, "raman_active": true, "kinetic_energy": "O 99%", "motion": "stretches Ta–O"}, {"frequency_cm-1": 792, "symmetry": "A1u", "relative_intensity": null, "raman_active": false, "kinetic_energy": "O 97%", "motion": "stretches Ta–O"}, {"frequency_cm-1": 867, "symmetry": "A2g", "relative_intensity": null, "raman_active": false, "kinetic_energy": "O 96%", "motion": "stretches Ta–O"}, {"frequency_cm-1": 880, "symmetry": "A1g", "relative_intensity": null, "raman_active": true, "kinetic_energy": "O 100%", "motion": "stretches Ta–O"}, {"frequency_cm-1": 882, "symmetry": "Eu (⊥ c)", "relative_intensity": 6, "raman_active": false, "kinetic_energy": "O 100%", "motion": "stretches Ta–O"}, {"frequency_cm-1": 883, "symmetry": "Eg", "relative_intensity": null, "raman_active": true, "kinetic_energy": "O 100%", "motion": "stretches Ta–O"}]}, "structure": {"cell": {"a": 6.213, "c": 36.957}, "sites": [["Ag", "12c", 0, 0, 0.1707], ["Ta", "6b", 0, 0, 0], ["Ta", "18e", 0.3635, 0, 0.25], ["O", "12c", 0, 0, 0.0932], ["O", "18e", 0.752, 0, 0.25], ["O", "36f", 0.0347, 0.2768, 0.531]], "relaxed_in": "r²SCAN", "starting_structure": "a calculated one from the Materials Project"}, "ground_state": {"method": "r²SCAN", "program": "dft", "energy_above_hull_meV_per_atom": 0, "magnetic_order": "none"}, "notes_on_the_results": {"notes": ["The second strongest line, at 108 cm⁻¹, is 99% as strong as the strongest, so a small error could make them change places.", "The Born charges, as means over directions and each element's atoms, are 1.53 for Ag, 7.46 for Ta and −2.99 for O. A line's dipole needn't follow from the mean Born charges, since their principal values run from 6.56 to 9.62 for Ta and from −5.75 to −1.25 for O."]}, "run_times": {"this_property": ["r²SCAN DFPT Γ-point phonons, permittivity and Born charges with their ground state (34 atoms, 49 k-points, further k-points of its own for the field's response): 2.8 min on 16 vCPUs (AMD EPYC)."]}}